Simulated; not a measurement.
{"formula": "La2TiPd9", "space_group": "P4/mmm", "property": "orbital make-up of the electronic states", "method": {"name": "r²SCAN, with Löwdin's projections of the states", "program": "our DFT code", "known_error": "In our tests on 61 crystals, our DFT code and VASP agreed within 0.05 eV on a centre and 1 point on a share nine times in ten, but another choice of orbitals often changes a share by 10 to 60% of itself, and typically moves a centre by 0.1 eV, or by 0.3 for an early metal's d and 0.7 for a metal's p."}, "notes": ["Our DFT code projects the states on free atoms' orbitals, made orthogonal by Löwdin's method, and our own script averages over energy, so counts and shares are approximate.", "A shell's centre is the mean energy of the middle 80% of its filled states, over all its element's atoms, and its marks are the means around their 10% and 90% points. Its count includes its share of the bonds, so a formally empty shell has one too.", "Energies are from the Fermi level, and states are counted down to −12 eV, or −17 for La 5d and Ti 3d. A shell may have gaps between its marks, so its centre is a mean and needn't be a level. Weight in a distant band can pull a mark far out, and the centre too.", "Densities of states are of both spins, and are converged to about 5%, except beside narrow peaks and in dips. Those at the Fermi level are averaged over about 0.1 eV, so beside a steep edge they take in its tail.", "The rest of the states lies in shells that aren't named, such as most elements' outer s, or in no orbital, as between the atoms. Most metals' empty p shells aren't projected on, so their neighbours' counts and shares take in part of that weight.", "The d shell of La is wide enough to take in part of the neighbours' states, so its weight in the filled states and at the Fermi level can be too high.", "The f shell of La is empty in the free atom, so its count is mixed in from other states, and its weight in the filled states and at the Fermi level depends much on the projection."], "structure": {"cell": {"a": 4.109, "c": 12.259}, "sites": [["La", "2g", 0, 0, 0.3266], ["Ti", "1a", 0, 0, 0], ["Pd", "1c", 0.5, 0.5, 0], ["Pd", "2e", 0, 0.5, 0.5], ["Pd", "2h", 0.5, 0.5, 0.3233], ["Pd", "4i", 0, 0.5, 0.1459]], "relaxed_in": "r²SCAN", "starting_structure": "a calculated one from the Alexandria database"}, "values": {"filled_shells": {"La 5d": {"electrons_per_atom": 2.2, "centre_eV": -3.06, "lower_mark_eV": -4.7, "upper_mark_eV": -0.6}, "La 4f": {"electrons_per_atom": 0.3, "centre_eV": -2.62, "lower_mark_eV": -4.1, "upper_mark_eV": -1.0}, "Ti 3d": {"electrons_per_atom": 2.6, "centre_eV": -2.65, "lower_mark_eV": -4.7, "upper_mark_eV": -0.4}, "Pd 4d": {"electrons_per_atom": 9.3, "centre_eV": -2.95, "lower_mark_eV": -4.5, "upper_mark_eV": -1.3}}, "states_at_the_fermi_level_per_eV_per_atom": 0.26, "mean_states_per_eV_per_atom_in_ranges_from_the_fermi_level": {"−1.5 to 0 eV": 0.72, "−0.3 to 0 eV": 0.27, "0 to 0.3 eV": 0.22, "0 to 1.5 eV": 0.58}, "shares_at_the_fermi_level_percent": {"Ti 3d": 25, "La 5d": 20, "Pd 4d": 14, "La 4f": 2, "the rest": 39}, "states_at_the_fermi_level_per_eV_per_atom_of_its_element": {"La 5d": 0.31, "La 4f": 0.033, "Ti 3d": 0.77, "Pd 4d": 0.05}}, "ground_state": {"method": "r²SCAN", "program": "our DFT code", "energy_above_hull_meV_per_atom": 21, "magnetic_order": "none"}, "notes_on_the_results": {"notes": ["Within 1.5 eV of the Fermi level the density of states, per eV and atom and averaged over about 0.1 eV, is highest (1.50) at +1.10 eV. It stays above half of that from +0.83 to +1.38 eV. Within 1.5 eV of the Fermi level it is lowest (0.16) at +0.50 eV."]}, "run_times": {"this_property": ["Our DFT code, r²SCAN single point with density of states (12 atoms, 243 k-points, 1,536-point k-mesh for the density of states): 24 s on 16 vCPUs (AMD EPYC)."]}}